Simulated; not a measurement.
{"formula": "MnSn2SbO8", "space_group": "Cmmm", "property": "refractive index and optical absorption", "method": {"name": "r²SCAN+U by independent particles, moved to HSE06's gap, without excitons, local fields, phonons or spin–orbit coupling", "program": "dft", "known_error": "We have no test on magnets, and in our tests on 54 other crystals with direct gaps over 1.2 eV, it missed the refractive index measured below the gap by 3% on average."}, "notes": ["The onsets share the error of HSE06's gap. In our tests on 44 magnetic insulators of 3d metals, HSE06 missed the measured gap, mostly an edge of absorption, by 0.7 eV on average, and was usually too wide.", "The remaining notes are on the crystal's structure and ground state.", "In our tests on oxides, the gap in r²SCAN with a U missed measured ones by 0.5 eV on average, and was about as often too wide as too narrow.", "r²SCAN+U can choose the wrong magnetic order, or give one to a crystal that really has none."], "caution": "Some of these results are doubtful; see the notes after them.", "structure": {"cell": {"a": 6.518, "b": 6.628, "c": 6.387}, "sites": [["Mn", "2a", 0, 0, 0], ["Sn", "4l", 0, 0.5, 0.2464], ["Sb", "2d", 0, 0, 0.5], ["O", "4g", 0.2959, 0, 0], ["O", "4h", 0.3023, 0, 0.5], ["O", "8n", 0, 0.1915, 0.2607]], "relaxed_in": "r²SCAN+U (U = 1.7 eV on Mn)", "starting_structure": "a calculated one from the Alexandria database"}, "values": {"refractive_index_at_long_wavelengths": 2.0, "electronic_permittivity": 4.0, "refractive_index_at_589_nm": 2.05, "refractive_index_at_589_nm_by_polarisation": {"along a": 2.09, "along b": 1.98, "along c": 2.07}, "birefringence_at_long_wavelengths": 0.092, "birefringence_at_589_nm": 0.106, "abbe_number": null, "onset_of_direct_absorption_at_1_per_μm_eV": 3.91, "onset_above_band_gap_eV": 1.44, "onset_of_direct_absorption_at_10_per_μm_eV": 4.27, "direct_absorption_at_589_nm_per_μm": 0, "efficiency_of_an_ideal_solar_cell_0.5_μm_thick_by_direct_absorption_percent": 2.0}, "ground_state": {"method": "r²SCAN+U", "program": "dft", "energy_above_hull_meV_per_atom": 18, "magnetic_order": "antiferromagnetic"}, "notes_on_the_results": {"notes": ["Every transition is moved up by 1.44 eV, which makes the least direct gap 2.60 eV, as in HSE06. The band gap in HSE06 is 2.47 eV, and without phonons nothing is absorbed between the two.", "The transition across r²SCAN+U's least direct gap is forbidden or nearly so: its Kane energy 2|p|²/m is under 0.01 eV. No transition at that point up to 3.0 eV higher has a mean Kane energy of 1 eV.", "Direct absorption that is under 1 per μm, but can still matter in a thick piece, begins at the least direct gap of 2.60 eV.", "Some polarisation reaches 1 per μm at 2.71 eV, but from 2.78 to 3.88 eV none does, and only at 4.08 eV do they all. By axis, it is first reached at 3.89 eV along a, 3.89 eV along b and 2.71 eV along c. In between, the strongest absorption falls back to 0.00 per μm, at 3.10 eV.", "Up to 10 eV, the mean ε₂, smoothed, has peaks of 1.4 at 4.4 eV, 3.6 at 6.0 eV, 3.3 at 6.8 eV and 3.4 at 9.0 eV.", "The mean index rises by 0.0433 from 656 to 486 nm, for an Abbe number of 24.2, which doesn't count, since the crystal absorbs at or near those wavelengths.", "Sunlight (AM1.5G) offers 6.6 mA/cm² above the band gap of 2.47 eV, of which a film 500 nm thick on a mirror, with no reflection at its front, absorbs 1.0 by direct transitions. With only the radiative loss of a perfect absorber with that gap, a film's efficiency would be 2.0%. That is as uncertain as the absorption near the edge.", "The shift exceeds the gap that it corrects, so the strength of the absorption near the edge is uncertain. Where that absorption is strong, the index is uncertain too, even at long wavelengths. In a magnet one shift for all transitions is crude, and those within an ion's own shell, which colour many such crystals, are missing. If p, d or f levels of Sb form a band edge, spin–orbit coupling mixes them, which can brighten a weak or forbidden transition, though not one that parity forbids, and can shrink the spread between polarisations.", "The order of its spins splits polarisations that the given structure makes alike, so the spread of the onsets is unsure, and the birefringence may owe something to that order.", "A weaker band lies below the main absorption, and the onset at 1 per μm may be either's."]}, "run_times": {"this_property": ["HSE06 single point with band energies (24 atoms, 30 k-points, bands at 5 k-points, spin-polarised): 50 s on 16 vCPUs (AMD EPYC).", "r²SCAN+U single point with independent-particle optics, 2 runs (24 atoms, 128 k-points, spin-polarised): 30 s (1 k-point for the optics, 40 empty bands) and 11 min (74 empty bands) on 16 vCPUs (AMD EPYC).", "Together these used 3.4 vCPU-hours."]}}